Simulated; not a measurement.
{"step": "CCHCHCH(C)O* → CHCHC* + CCHO*", "face": "Ir(211)", "about": "Part of a network of reactions for the thermal atomic layer deposition of Ir on itself. The slab was cut from the crystal at rev-vdW-DF2's lattice (a = 3.859 Å), and is 8.5 Å thick, with its lowest 50% of atoms held. It has (111) terraces three atoms wide, between (100) steps. In rev-vdW-DF2's tests of this slab with Cl, CO and an adatom, a finer k-mesh than the energies' moved an energy of adsorption by up to 0.008 eV (0.4%), a wider cell (where the site was the same) by 0.009 eV (0.5%), and more held layers by 0.02 eV (1.2%), where the percentages are of those energies' mean size.", "method": "Plane-wave PAW DFT in our DFT code. rev-vdW-DF2 made the structures and vibrations, from starts that learned potentials proposed, and r²SCAN+rVV10, optB88-vdW and RPBE are single points on those structures. optB88-vdW is close kin to rev-vdW-DF2, so their agreement shows little, and RPBE has no dispersion, so it binds large fragments too weakly. A star marks what is adsorbed. Each fragment is alone in its cell on a clean face, where a film that grows is crowded and rough. Energies are electronic, with no zero-point energy unless they say so. The slab is Ir72, with its lowest 36 atoms held, in a cell of 1.09 nm² by 25 Å, with a dipole correction. Its k-mesh is 2×2 shifted for structures and 3×3 shifted for energies, which are extrapolated from a Gaussian smearing of 0.2 eV. Each energy had a search for lower electronic states. rev-vdW-DF2's also tested for a magnet, and the other methods have spin only where it found one. Wavenumbers are with the slab held still, so by the reduced mass the stretch of a bond to one of its atoms is too low, by up to about half where that atom is much the lighter. Reactants and products are each at their lowest found, and apart, from runs that aren't among those timed here. Atoms count as bonded within 1.22 times the sum of their covalent radii plus 0.1 Å, and hollows of different stacking aren't told apart.", "search": "The learned potential PET-MAD began 18 scans and 40 guesses with the bonds half made, and refined the lowest, which it also tried at 24 other places. Another learned potential climbed from 32 copies of the lowest tops. DFT tried 1 of the lowest paths, and a lower one may exist. Moves between sites and conformers are taken to be faster than the step. One calculator jumped between all these structures, which is the likely cause of any warning on its trajectory's energy.", "known_errors": ["Against 15 barriers of small molecules on Ru, Rh, Ir and NiAl, derived from measurements (three are those of functionals that match molecular beams, one of them RPBE), the mean absolute error was 0.41 eV (46% of the mean size) in rev-vdW-DF2, 0.50 (55%) in r²SCAN+rVV10, 0.35 (39%) in optB88-vdW and 0.16 (18%) in RPBE. On average rev-vdW-DF2 put the 7 from the gas 0.56 eV (77%) too low, the 5 splittings on the surface 0.29 eV (31%) too low and the 3 recombinations 0.28 eV (22%) too high. In rev-vdW-DF2, 29 differences between them of over 0.2 eV (0.87 on average) were 58% off, and 86% had the right sign. So rev-vdW-DF2 missed our pass mark (0.2 eV and 25%, with differences under 50% off and 85% right in sign). RPBE met it. Trends between faces are barely tested. No measured case had a halogen, a precursor or a large ligand, or was on Mo or a silicide.", "A random 162 steps were searched again on PET-MAD alone, about three times as hard and from another seed. In rev-vdW-DF2 its top was over 0.1 eV lower (about 14% of a typical barrier) in 24, and that much higher in 11. Only 10 of the lower ones were converged saddles that lead to the products, and those were at most 0.5 eV lower.", "As a test of the program alone, VASP made r²SCAN+rVV10 single points on the same structures for 1099 steps of smaller fragments without spin. Its barriers differed from our DFT code's by a mean 0.004 eV (0.6% of their mean size), and by at most 0.03."], "outcome": "The top is a saddle that was converged on DFT's forces, with a negative curvature along its mode. DFT relaxations from its two sides gave the structures before and after it. Those could stop at 0.05 eV/Å, so either may be a shelf and no true minimum.", "top_above_the_reactants_eV": {"rev-vdW-DF2": 0.69, "r²SCAN+rVV10": 0.74, "optB88-vdW": 0.65, "RPBE": 0.67, "range": "0.09 eV, 13% of their mean size (0.09 eV without RPBE)"}, "reaction_energy_eV": {"rev-vdW-DF2": -0.66, "r²SCAN+rVV10": -0.78, "optB88-vdW": -0.67, "RPBE": -0.77, "range": "0.12 eV, 17% of their mean size (0.12 eV without RPBE)", "signs": "agree"}, "rates": {"about": "By transition-state theory, at kT/h over the highest in free energy of the top and the two sides, with no tunnelling, diffusion or count of equivalent paths. Where two fragments meet, a constant is per site, and is to be multiplied by both coverages. The adsorbate's atoms vibrate harmonically on a rigid slab, with imaginary modes and those under 50 cm⁻¹ raised to that, which understates the entropy of what is loosely bound.", "°C": [200, 300, 400], "forward": {"rev-vdW-DF2_zero_point_change_to_the_top_eV": -0.08, "rev-vdW-DF2_prefactor_over_the_top_at_300_°C_per_s": "1.8e+13", "log10_rate_constant_per_s": {"rev-vdW-DF2": [6.6, 7.8, 8.7], "r²SCAN+rVV10": [6.1, 7.4, 8.4], "optB88-vdW": [7.0, 8.2, 9.0], "RPBE": [6.8, 8.0, 8.9], "range": [0.9, 0.8, 0.6], "range_without_RPBE": [0.9, 0.8, 0.6]}}, "backward": {"rev-vdW-DF2_zero_point_change_to_the_top_eV": -0.02, "rev-vdW-DF2_prefactor_over_the_top_at_300_°C_per_s": "3.0e+12", "log10_rate_constant_per_s": {"rev-vdW-DF2": [-1.7, 0.8, 2.5], "r²SCAN+rVV10": [-3.5, -0.7, 1.2], "optB88-vdW": [-1.4, 1.0, 2.7], "RPBE": [-2.7, 0.0, 1.8], "range": [2.1, 1.7, 1.5], "range_without_RPBE": [2.1, 1.7, 1.5]}}}, "in_rev-vdW-DF2": {"apart": {"CCHCHCH(C)O*": "C to 3 Ir (×2); C to 1 Ir; O to 1 Ir", "CHCHC*": "C to 3 Ir; C to 1 Ir; C to 2 Ir", "CCHO*": "C to 4 Ir; O to 1 Ir"}, "along_the_path": {"before": {"eV_against_the_top_on_the_structures_mesh": -0.68, "parting_C4–C6_Å": 1.55, "bonded": "C to 3 Ir (×2); C to 1 Ir; O to 1 Ir"}, "top": {"eV_against_the_top_on_the_structures_mesh": 0.0, "parting_C4–C6_Å": 2.15, "bonded": "C to 3 Ir (×2); C to 1 Ir; O to 1 Ir"}, "after": {"eV_against_the_top_on_the_structures_mesh": -0.93, "parting_C4–C6_Å": 3.4, "bonded": "C to 3 Ir (×2); C to 1 Ir; C to 2 Ir; O to 1 Ir"}}, "at_the_top": {"bonds_to_the_slab_Å": {"C1–Ir(s)": [2.01, 2.03, 2.06], "C4–Ir(s)": [2.0], "C8–Ir(s)": [2.0, 2.04, 2.07], "O9–Ir(s)": [2.04]}, "own_bonds_Å": {"C1–C2": 1.45, "C2–H3": 1.1, "C2–C4": 1.44, "C4–H5": 1.1, "C6–H7": 1.1, "C6–C8": 1.47, "C6–O9": 1.32}, "bader_charge_e": -1.04, "bader_charges_e": {"C1": -0.35, "C2": -0.06, "H3": 0.07, "C4": -0.18, "H5": 0.07, "C6": 0.69, "H7": 0.08, "C8": -0.36, "O9": -1.0}, "work_function_eV": {"clean": 5.53, "with_it": 5.03}, "d_band_centre_of_the_bonded_atoms_when_clean_eV": -2.15, "largest_move_of_a_slab_atom_Å": 0.15, "wavenumbers_cm-1": "478i 168 237 281 330 362 390 430 450 488 505 531 661 695 763 807 900 988 1082 1123 1157 1169 1280 1293 2968 2999 3013", "structure_Å": "C1 0.00 0.00 0.14; C2 -0.57 -0.58 1.34; H3 -0.90 0.10 2.13; C4 -0.22 -1.95 1.61; H5 -0.39 -2.36 2.61; C6 1.90 -2.30 1.52; H7 2.12 -1.68 2.40; C8 2.28 -1.79 0.19; O9 1.98 -3.60 1.72; Ir(s) 0.90 -1.22 -1.25; Ir(s) -1.22 0.55 -1.38; Ir(s) 1.24 1.41 -0.58; Ir(s) -0.63 -3.09 0.02; Ir(s) 3.04 -2.96 -1.30; Ir(s) 3.44 -0.36 -0.58; Ir(s) 1.59 -4.75 0.08"}}, "run_times": ["a search for a fragment's poses with the learned potential PET-MAD (81 atoms): 969 s on 16 vCPUs (Intel Xeon).", "a search for a step's saddles with the learned potential PET-MAD (81 atoms): 2,156 s on 16 vCPUs (Intel Xeon).", "rev-vdW-DF2 search for a saddle and its ends in our DFT code, with the learned potential PET-MAD choosing the steps (81 atoms): 1,033 s on 16 vCPUs (Intel Xeon).", "rev-vdW-DF2 relaxation of a slab in our DFT code (72 atoms): 37 s on 16 vCPUs (AMD EPYC).", "rev-vdW-DF2 single point on a slab in our DFT code, with a search for lower electronic states, 3 runs (72 to 81 atoms): 23 to 1,022 s each on 16 vCPUs (AMD EPYC).", "r²SCAN+rVV10 single point on a slab in our DFT code, with a search for lower electronic states, 2 runs (72 to 81 atoms): 120 to 171 s each on 16 vCPUs (AMD EPYC).", "optB88-vdW single point on a slab in our DFT code, with a search for lower electronic states, 2 runs (72 to 81 atoms): 48 to 111 s each on 16 vCPUs (AMD EPYC).", "RPBE single point on a slab in our DFT code, with a search for lower electronic states, 2 runs (72 to 81 atoms): 37 to 68 s each on 16 vCPUs (AMD EPYC).", "searches for saddles and their ends with a learned potential, and not DFT (81 atoms): 24 s on one shared H100.", "rev-vdW-DF2 force constants of an adsorbate by finite differences in our DFT code, 2 runs (81 atoms): 538 to 971 s each on 16 vCPUs (AMD EPYC)."]}